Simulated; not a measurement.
{"material": "amorphous InGaZnO₄", "defect": "P in place of O", "method": "These results are calculated by density functional theory, in the hybrid HSE06 unless a key names another functional. The film is modelled by 6 periodic cells, with no surface, which were chosen from 8 for a low energy and a wide gap. First the learned potential PET-MAD-S 1.6 quenched them from the melt at about 60 K/ps, with springs to keep hot anions from pairing. r²SCAN then aged each by keeping whichever of over 100 local disturbances lowered it, and r²SCAN+rVV10 relaxed it to zero stress. Plain r²SCAN then relaxed its atoms once more. Each site is a random O atom of a cell. The film only relaxes about the defect, and isn't melted or annealed with it, so an impurity that was there during growth may be bonded otherwise. Our plane-wave PAW DFT code relaxed each charge at fixed volume and spin, first in r²SCAN (500 eV) from distorted starts and from the neighbouring charges' structures, and then in HSE06 (450 eV) from the best of those, at the k-point (¼, ¼, ¼), with Γ too for the band edges. Spin–orbit coupling and zero-point motion are left out. Charged cells have Kumagai and Oba's correction, and vertical levels that of Gake et al., both in our own code, with the film's dielectric constants from perturbation theory in r²SCAN, at Γ in one to three of its cells.", "known_error": "In our tests, mostly on vacancies, H and main-group guests in oxides and nitrides, a site's thermodynamic level in HSE06 moved by 0.05 eV in VASP at the same structures (root mean square), by 0.2 in a cell four times as large, and by 0.2 with 60% more starts, which moved a mean of six sites by 0.1. Most hardly moved, and a few by 1 eV or more. Those starts moved HSE06's vertical levels by 0.4 eV, and formation energies in both HSE06 and r²SCAN by 0.2, apart from two sites in Si₃N₄. Where we compared them, HSE06's gaps of such cells lay from about 1.5 eV under measured ones (SiO₂ and AlN) to about 1 over (Nb₂O₅), so whether a level near an edge is in a real film's gap isn't settled.", "check_against_measurements": "In HSE06, eleven vertical levels in amorphous oxides were 0.9 eV from measured absorption, photoemission and detrapping energies (root mean square), which misses our bar of 0.6, though an absorption also has the attraction that these leave out. The error in a change was 1.2 eV, against 2.1 for predicting none. HSE06's thermodynamic levels in two silicate glasses failed against redox potentials in melts: under 80% of pairs were in order, and changes were worse than predicting none. A melt compensates each charge and these cells don't, and the errors follow the defect's charge, by about 1 eV for each unit.", "definitions": "A level is the Fermi level at which two relaxed charges are equal in energy, whatever barrier lies between them. A vertical level keeps the atoms of its first charge, and has no attraction between electron and hole. Each method's edges are its own highest filled and lowest empty levels of the same cell with nothing added. They can be tail states, and they and the film's own traps can lie on the miscoordinated atoms that a fast quench leaves. U is the level at which a charge gains an electron less that at which it loses one. It is given only at sites where every carrier is on or beside the defect, so its mean needn't be the difference of the mean levels. A carrier counts as spread if under about half of it lies in a sphere of 15 atoms' volume. So small a cell can't hold a shallow, hydrogen-like state. A state with no unpaired electron is spin-restricted. Each method has its own state of each charge, which is the lowest that it found, except that one with a spread carrier has to be 0.7 eV lower to count, and one with a carrier trapped elsewhere 0.5 eV. Charges that weren't tried can be lower, as the film itself can trap further carriers. A bond is any contact within 0.45 Å of the covalent radii's sum that no third atom bridges at over 80°. Formation energies have the Fermi level at the method's own valence edge, and exchange atoms with black P and O₂ molecules. They leave out what the glass itself gained, where undoing the defect shows a gain. An atom's spin or share is that in its Voronoi cell.", "charges_tried": ["+1", "0", "−1"], "site": "3 of 6", "place_angstrom": [6.16, 5.68, 4.44], "bonds_of_the_O_that_was_there_in_r2scan": "Ga at 1.84, In at 2.09, In at 2.33 Å", "the_host_cells_atoms_by_number_of_bonds_in_r2scan": {"Ga": {"4": 9, "5": 6}, "In": {"5": 5, "6": 10}, "O": {"3": 24, "4": 36}, "Zn": {"4": 10, "5": 5}}, "structure_before_relaxing_made_from_the_r2scan_host": {"lattice_angstrom": [[11.193, -0.262, -0.136], [-0.263, 10.803, -0.078], [-0.131, -0.079, 10.673]], "positions_angstrom": {"Ga1": [0.13, 7.38, 0.63], "Ga2": [2.57, 9.74, 6.59], "Ga3": [3.86, 1.04, 4.49], "Ga4": [5.54, 6.13, 0.78], "Ga5": [6.96, 1.76, 7.5], "Ga6": [9.32, 9.32, 11.38], "Ga7": [7.17, 3.53, 2.09], "Ga8": [4.3, 9.15, 3.38], "Ga9": [9.48, 0.46, 6.67], "Ga10": [1.56, 3.1, 3.45], "Ga11": [9.74, 8.74, 3.86], "Ga12": [3.21, 8.13, 0.65], "Ga13": [6.94, 7.1, 3.56], "Ga14": [5.36, 2.3, 10.32], "Ga15": [8.97, 8.47, 6.85], "In16": [2.09, 1.77, 6.79], "In17": [7.76, 2.2, 4.61], "In18": [4.68, 3.79, 7.03], "In19": [1.55, 6.71, 3.29], "In20": [4.29, 6.9, 5.77], "In21": [10.52, 3.91, 1.05], "In22": [4.56, 4.21, 3.6], "In23": [0.8, 10.43, 9.0], "In24": [10.08, 5.67, 8.34], "In25": [3.47, 1.12, 1.37], "In26": [7.38, 5.16, 6.05], "In27": [1.71, 4.87, 6.41], "In28": [4.36, 10.01, 8.98], "In29": [6.05, 9.75, 5.97], "In30": [10.47, 2.58, 8.89], "O31": [6.67, 5.79, 10.16], "O32": [5.87, 8.57, 9.52], "O33": [0.9, 1.2, 2.87], "O34": [2.98, 0.22, 8.07], "O35": [9.38, 7.53, 10.98], "O36": [10.04, 7.03, 6.79], "O37": [8.85, 4.21, 4.88], "O38": [2.71, 8.86, 9.72], "O39": [5.22, -0.16, 4.45], "O40": [5.42, 5.82, 7.2], "O41": [2.51, 4.77, 2.8], "O42": [8.6, 4.72, 1.95], "O43": [3.66, 4.84, 5.39], "O44": [9.15, 9.92, 8.02], "O45": [8.77, 7.16, 3.83], "O46": [5.62, 4.69, 1.85], "O47": [3.22, 7.77, 4.12], "O48": [0.42, 6.83, 9.6], "O49": [-0.2, 3.56, 3.12], "O50": [3.35, 2.34, 3.22], "O51": [8.77, 1.85, 7.92], "O52": [-0.13, 6.12, 1.99], "O53": [9.45, 4.27, 9.84], "O54": [0.45, 5.91, 4.91], "O55": [8.03, 5.49, 7.95], "O56": [7.86, 10.2, 0.2], "O57": [9.86, 1.55, 5.19], "O58": [4.2, 8.91, 6.79], "O59": [9.37, 9.59, 5.44], "O60": [5.9, 2.95, 8.68], "O61": [3.92, 3.08, 0.32], "O62": [7.15, 2.77, 0.35], "O63": [11.04, 4.04, 7.35], "O64": [5.83, 8.32, 4.36], "O65": [7.58, 0.6, 5.98], "O66": [0.3, 1.29, 7.91], "O67": [6.65, 3.17, 6.26], "O68": [9.58, 9.92, 2.47], "O69": [3.78, 6.37, 0.36], "O70": [10.19, 1.86, 0.18], "O71": [6.25, 0.13, 8.1], "O72": [2.97, 10.47, 2.74], "O73": [1.63, 8.0, 1.54], "O74": [8.46, 1.89, 2.61], "O75": [1.28, 3.08, 5.32], "O76": [-0.26, 9.97, 10.75], "O77": [1.03, 9.05, 7.35], "O78": [1.89, 1.07, 10.51], "O79": [2.33, 6.77, 6.89], "O80": [4.07, 2.02, 6.03], "O81": [2.71, 3.54, 7.93], "O82": [0.37, 8.59, 4.12], "O83": [4.63, 8.82, 1.57], "O84": [7.16, 8.22, 7.02], "O85": [6.14, 2.79, 3.45], "O86": [6.78, 7.31, 1.72], "O87": [5.08, 0.62, 0.07], "O88": [1.14, 3.99, 0.0], "O89": [2.34, 0.1, 5.33], "Zn90": [9.83, 5.36, 3.58], "Zn91": [2.28, 2.82, 9.67], "Zn92": [7.39, 9.79, 8.87], "Zn93": [10.49, 3.36, 5.53], "Zn94": [0.44, 1.03, 1.0], "Zn95": [2.74, 4.76, 0.84], "Zn96": [8.29, 6.26, 0.84], "Zn97": [6.44, 6.92, 8.48], "Zn98": [6.34, 9.05, 0.74], "Zn99": [7.48, 4.16, 9.4], "Zn100": [1.2, 10.24, 3.52], "Zn101": [8.39, 1.27, 0.77], "Zn102": [10.22, 1.29, 3.25], "Zn103": [0.48, 7.66, 5.94], "Zn104": [1.86, 7.53, 8.55], "P105": [6.16, 5.68, 4.44]}}, "gap_in_hse06_ev": 2.7, "gap_in_r2scan_ev": 1.5, "levels": [{"charges": "+1/0", "above_valence_edge_in_hse06_ev": 3.34, "below_conduction_edge_in_hse06_ev": -0.63, "above_valence_edge_in_r2scan_ev": 2.32, "notes_on_hse06": ["Here it lies above the conduction edge, so charge 0 is at best metastable."]}, {"charges": "0/−1", "above_valence_edge_in_hse06_ev": 1.83, "below_conduction_edge_in_hse06_ev": 0.87, "above_valence_edge_in_r2scan_ev": 1.07}, {"charges": "+1/−1", "above_valence_edge_in_hse06_ev": 2.58, "below_conduction_edge_in_hse06_ev": 0.12, "above_valence_edge_in_r2scan_ev": 1.69}], "vertical_levels": [{"from_charge": "0", "to_charge": "+1", "above_valence_edge_in_hse06_ev": 0.29, "below_conduction_edge_in_hse06_ev": 2.41}, {"from_charge": "0", "to_charge": "−1", "above_valence_edge_in_hse06_ev": 2.8, "below_conduction_edge_in_hse06_ev": -0.1, "notes_on_hse06": ["Here it lies within the conduction band."]}, {"from_charge": "−1", "to_charge": "0", "above_valence_edge_in_hse06_ev": 0.96, "below_conduction_edge_in_hse06_ev": 1.74}], "u_by_charge_in_hse06_ev": {"0": -1.51}, "states_in_hse06": [{"charge": "+1", "unpaired_electrons": 0, "carriers": "on or beside the defect", "lowest_of_the_charges_tried_at_fermi_levels": "below 2.58 eV", "formation_energy_in_r2scan_ev": 2.97, "correction_included_in_hse06_ev": 0.13, "bonds_of_the_added_P": "O at 1.60, Ga at 2.24, In at 2.49, In at 2.55 Å", "new_bonds_between_anions": ["O64–P105 at 1.60 Å"], "unpaired_electrons_tried_in_either_method": [0, 2], "starts": {"HSE06": 1, "r²SCAN": 17}, "largest_force_ev_per_angstrom": 0.034, "relaxed_positions_of_atoms_that_moved_over_0.15_angstrom": {"Ga8": [4.05, 9.17, 3.29], "Ga13": [7.58, 6.42, 2.9], "In20": [4.11, 6.87, 5.97], "In22": [4.38, 4.13, 3.52], "In26": [7.65, 5.31, 6.07], "O31": [6.53, 5.63, 10.08], "O39": [5.16, -0.36, 4.42], "O40": [5.1, 5.82, 7.5], "O42": [8.36, 4.92, 2.03], "O45": [9.17, 7.03, 3.57], "O46": [5.62, 4.85, 2.02], "O52": [-0.02, 6.04, 1.92], "O53": [9.39, 4.39, 9.99], "O64": [6.71, 8.42, 4.56], "O66": [0.44, 1.39, 7.99], "O67": [6.75, 3.32, 6.31], "O72": [2.86, 10.43, 2.62], "O84": [7.19, 8.32, 7.32], "O85": [6.1, 2.91, 3.54], "O86": [6.94, 7.31, 1.41], "Zn90": [10.12, 5.22, 3.64], "Zn93": [10.49, 3.22, 5.67], "Zn96": [8.38, 6.1, 0.32], "Zn97": [6.28, 6.92, 8.53], "Zn99": [7.43, 4.07, 9.28], "P105": [6.3, 6.88, 4.68]}}, {"charge": "0", "unpaired_electrons": 1, "carriers": "on or beside the defect", "formation_energy_in_r2scan_ev": 5.29, "bonds_of_the_added_P": "Ga at 2.23, In at 2.41, In at 2.62, In at 2.65 Å", "atoms_with_most_spin": [{"atom": "P105", "spin": 0.59}, {"atom": "O46", "spin": 0.11, "from_the_added_atom_angstrom": 2.8, "bonds": "Ga at 1.80, Ga at 1.95, In at 2.16 Å"}], "unpaired_electrons_tried_in_either_method": [1], "starts": {"HSE06": 1, "r²SCAN": 17}, "largest_force_ev_per_angstrom": 0.023, "relaxed_positions_of_atoms_that_moved_over_0.15_angstrom": {"Ga2": [2.76, 9.84, 6.45], "Ga3": [3.71, 1.02, 4.53], "Ga9": [9.27, 0.34, 6.52], "Ga11": [9.88, 8.81, 3.79], "Ga13": [7.12, 7.61, 3.39], "In20": [4.02, 6.82, 6.04], "In22": [4.43, 4.14, 3.63], "In23": [0.97, 10.43, 8.98], "In26": [7.59, 5.09, 6.11], "O34": [3.12, 0.25, 8.01], "O39": [4.53, -0.53, 5.15], "O40": [5.18, 5.77, 7.45], "O43": [3.52, 4.79, 5.47], "O44": [9.03, 9.87, 7.9], "O45": [8.92, 7.28, 3.57], "O46": [5.66, 4.82, 2.0], "O58": [4.18, 8.71, 7.05], "O64": [6.19, 9.1, 3.91], "O65": [7.42, 0.57, 5.88], "O66": [0.45, 1.36, 8.09], "O68": [9.68, 10.0, 2.41], "O72": [3.15, 10.6, 2.86], "O77": [1.18, 9.12, 7.28], "O79": [2.11, 6.69, 6.96], "O84": [7.1, 8.06, 6.88], "O86": [6.83, 7.46, 1.57], "O89": [2.12, 0.24, 5.36], "Zn98": [6.27, 9.2, 0.73], "P105": [6.03, 6.02, 4.51]}}, {"charge": "−1", "unpaired_electrons": 0, "lowest_of_the_charges_tried_at_fermi_levels": "above 2.58 eV", "formation_energy_in_r2scan_ev": 6.36, "correction_included_in_hse06_ev": 0.04, "bonds_of_the_added_P": "Ga at 2.21, In at 2.39, In at 2.49, In at 2.54 Å", "unpaired_electrons_tried_in_either_method": [0], "starts": {"HSE06": 1, "r²SCAN": 11}, "largest_force_ev_per_angstrom": 0.026, "relaxed_positions_of_atoms_that_moved_over_0.15_angstrom": {"Ga2": [2.77, 9.85, 6.46], "Ga9": [9.26, 0.36, 6.53], "Ga13": [7.06, 7.56, 3.42], "In20": [4.07, 6.83, 6.1], "In23": [0.97, 10.44, 8.99], "In26": [7.55, 5.09, 6.05], "O39": [4.54, -0.51, 5.17], "O40": [5.01, 5.76, 7.69], "O43": [3.5, 4.77, 5.5], "O45": [8.88, 7.27, 3.56], "O58": [4.17, 8.75, 7.08], "O59": [9.25, 9.51, 5.38], "O64": [6.19, 9.12, 3.89], "O65": [7.42, 0.57, 5.88], "O66": [0.45, 1.37, 8.1], "O72": [3.15, 10.63, 2.88], "O77": [1.17, 9.14, 7.29], "O79": [2.1, 6.73, 6.93], "O86": [6.79, 7.43, 1.59], "O89": [2.12, 0.26, 5.37], "P105": [5.92, 6.09, 4.61]}}]}